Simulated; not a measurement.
{"formula": "K3CePu2O9", "space_group": "Cm", "property": "effective masses", "method": {"name": "r²SCAN without spin–orbit coupling or phonons, as the bare bands' conductivity masses, averaged over each edge's carriers at 300 K", "program": "The DFT code and BoltzTraP2 26.3.1"}, "notes": ["A carrier's mass is the harmonic mean over directions.", "The distance to the next band is the least at one k-point, among the states within 0.1 eV of the edge.", "A density-of-states mass is that of one band with both spins which would hold as many carriers.", "The moments are held in their order, which a real crystal may have lost at 300 K. Another order, even of nearly the same energy, can halve or double a heavy mass.", "Values are capped at 50 mₑ. A heavier mass is only rough, and the interpolation's noise can make it far too light.", "In reality an actinide's 5f bands are much changed by spin–orbit coupling and by correlation, which are left out, so the figures for any edge that is made of them are only a rough guide.", "Coordinates of k are in the reciprocal axes of the conventional cell.", "The remaining notes are on the crystal's structure and ground state.", "A partly filled 5f shell has several states in r²SCAN, and a calculation can end in one that is up to 0.1 eV per atom above the lowest, with another gap and another ranking of the magnetic orders. An order of the 5f electrons can distort a crystal far more here than it really does: in our tests it strained a cubic one by 3.5%.", "r²SCAN puts the filled 5f levels of plutonium too high and the empty ones too low, so the real gap may be much wider than r²SCAN's, as it was by 1.5 to 2 eV in our tests of three dioxides.", "With spin–orbit coupling a gap in r²SCAN is usually too narrow, so it needn't be nearer the real one than the gap without.", "r²SCAN can choose the wrong magnetic order, or give one to a crystal that really has none."], "caution": "Some of these results are doubtful; see the notes after them.", "structure": {"cell": {"a": 10.586, "b": 6.091, "c": 7.437, "beta": 90.23}, "sites": [["K", "2a", 0, 0, 0], ["K", "2a", 0.3325, 0, 0.3261], ["K", "2a", 0.6645, 0, 0.6634], ["Ce", "2a", 0.663, 0, 0.1642], ["Pu", "2a", 0.0004, 0, 0.498], ["Pu", "2a", 0.3333, 0, 0.827], ["O", "2a", 0.1414, 0, 0.6697], ["O", "2a", 0.5072, 0, 0.9801], ["O", "2a", 0.8583, 0, 0.3321], ["O", "4b", 0.0938, 0.2478, 0.3364], ["O", "4b", 0.2637, 0.234, 0.985], ["O", "4b", 0.4001, 0.2336, 0.6641]], "relaxed_in": "r²SCAN", "starting_structure": "a calculated one from the Alexandria database"}, "values": {"electron_mass_mₑ": 15, "electron_masses_by_direction_mₑ": {"at 11° from [101]": 11, "at 24° from c": 14, "along b": 28}, "electron_density_of_states_mass_mₑ": 8.1, "effective_density_of_conduction_states_at_300_K_per_cm3": 5.7e+20, "conduction_bottom_at": "zone-boundary point k = (0, 0, 0.5)", "distance_to_the_next_conduction_band_of_its_spin_eV": 0.13, "distance_to_the_conduction_bottom_of_the_other_spin_eV": 0.6, "hole_mass_mₑ": 6.2, "hole_masses_by_direction_mₑ": {"along b": 2.4, "at 22° from [10−1]": 17, "at 2° from [101]": "over 50"}, "hole_density_of_states_mass_mₑ": 8.4, "effective_density_of_valence_states_at_300_K_per_cm3": 6.1e+20, "valence_top_at": "near k = (0.21, 0.53, −0.43)", "distance_to_the_next_valence_band_of_its_spin_eV": 0.22, "distance_to_the_valence_top_of_the_other_spin_eV": 1.12}, "ground_state": {"method": "r²SCAN", "program": "dft", "energy_above_hull_meV_per_atom": 49, "magnetic_order": "ferromagnetic", "kind_of_order_is_decided_in_this_method": false}, "notes_on_the_results": {"notes": ["Holes, whose edge lies at a point near k = (0.21, 0.53, −0.43): 2.44 mₑ along b, 17.0 at 22° from [10−1] and 76 at 2° from [101], with a harmonic mean of 6.24. Their density-of-states mass, that of one band with both spins which would hold as many carriers as all their valleys do, is 8.37 mₑ. At the edge's own wavevector, the next band of its spin lies 0.29 eV lower. Among the states within 0.1 eV of the edge, that vertical distance falls to about 0.22 eV. The other spin's edge lies about 1.12 eV lower.", "HSE06 puts the conduction bottom at zone-boundary point k = (0.5, 0.5, −0.5), so the electrons' masses may differ from these.", "HSE06 puts the valence top at zone-boundary point k = (0.5, 0.5, −0.5), so the holes' masses may differ from these.", "The gap of these bands, 0.60 eV, is well under HSE06's, 2.16, so their edges may be other states than the real ones, or have other shapes.", "The conduction band may be cerium's 4f, which r²SCAN misplaces.", "The remaining notes are on the crystal's structure and ground state.", "The crystal's relaxation began in space group P-3m1 with 15 atoms in the primitive cell, and didn't keep that symmetry.", "The ground state's moments on plutonium are the spins alone, without the orbital moments that spin–orbit coupling brings. The real moments on plutonium, and their order, may be quite different, or they may vanish.", "The magnetic order is undecided, since the lowest states are too close to rank with confidence."], "on_the_method": {"known_error": "We have no test on magnets or on bands as narrow as its electrons' and holes', whose masses depend strongly on the functional, and whose real carriers often hop as small polarons."}}, "run_times": {"this_property": ["r²SCAN single point with band energies, 5 runs (15 atoms, 144 k-points, spin-polarised): from 2.7 min (bands at 2 k-points) to 5.7 min (bands at 301 k-points) on 16 vCPUs (Intel Xeon), summing to 22 min.", "BoltzTraP2, band interpolation and Boltzmann transport (15 atoms, 7 bands, 330 irreducible k-points): 7 s on 4 vCPUs (Intel Xeon).", "Together these used 5.9 vCPU-hours."]}}